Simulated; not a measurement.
{"material": "amorphous Al₃O₃N", "defect": "Al vacancy", "method": "These results are calculated by density functional theory, in the hybrid HSE06 unless a key names another functional. The film is modelled by 6 periodic cells, with no surface, which were chosen from 12 for a low energy and a wide gap. First the learned potential PET-MAD-S 1.6 quenched them from the melt at about 60 K/ps, with springs to keep hot anions from pairing. r²SCAN then aged each by keeping whichever of over 100 local disturbances lowered it, and r²SCAN+rVV10 relaxed it to zero stress. Plain r²SCAN then relaxed its atoms once more. Each site is a random Al atom of a cell. The film only relaxes about the defect, and isn't melted or annealed with it. The search can move the defect by a bond or more, and to another place at each charge. Our plane-wave PAW DFT code relaxed each charge at fixed volume and spin, first in r²SCAN (500 eV) from distorted starts and from the neighbouring charges' structures, and then in HSE06 (450 eV) from the best of those, at the k-point (¼, ¼, ¼), with Γ too for the band edges. Spin–orbit coupling and zero-point motion are left out. Charged cells have Kumagai and Oba's correction, and vertical levels that of Gake et al., both in our own code, with the film's dielectric constants from perturbation theory in r²SCAN, at Γ in one to three of its cells.", "known_error": "In our tests, mostly on vacancies, H and main-group guests in oxides and nitrides, a site's thermodynamic level in HSE06 moved by 0.05 eV in VASP at the same structures (root mean square), by 0.2 in a cell four times as large, and by 0.2 with 60% more starts, which moved a mean of six sites by 0.1. Most hardly moved, and a few by 1 eV or more. Those starts moved HSE06's vertical levels by 0.4 eV, and formation energies in both HSE06 and r²SCAN by 0.2, apart from two sites in Si₃N₄. Where we compared them, HSE06's gaps of such cells lay from about 1.5 eV under measured ones (SiO₂ and AlN) to about 1 over (Nb₂O₅), so whether a level near an edge is in a real film's gap isn't settled.", "check_against_measurements": "We found no measured level of an identified defect in an amorphous nitride. In HSE06, eleven vertical levels in amorphous oxides were 0.9 eV from measured absorption, photoemission and detrapping energies (root mean square), which misses our bar of 0.6, though an absorption also has the attraction that these leave out. The error in a change was 1.2 eV, against 2.1 for predicting none. HSE06's thermodynamic levels in two silicate glasses failed against redox potentials in melts: under 80% of pairs were in order, and changes were worse than predicting none. A melt compensates each charge and these cells don't, and the errors follow the defect's charge, by about 1 eV for each unit.", "definitions": "A level is the Fermi level at which two relaxed charges are equal in energy, whatever barrier lies between them. A vertical level keeps the atoms of its first charge, and has no attraction between electron and hole. Each method's edges are its own highest filled and lowest empty levels of the same cell with nothing added. They can be tail states, and they and the film's own traps can lie on the miscoordinated atoms that a fast quench leaves. U is the level at which a charge gains an electron less that at which it loses one. It is given only at sites where every carrier is on or beside the defect, so its mean needn't be the difference of the mean levels. A carrier counts as spread if under about half of it lies in a sphere of 15 atoms' volume. So small a cell can't hold a shallow, hydrogen-like state. A state with no unpaired electron is spin-restricted. Each method has its own state of each charge, which is the lowest that it found, except that one with a spread carrier has to be 0.7 eV lower to count, and one with a carrier trapped elsewhere 0.5 eV. Charges that weren't tried can be lower, as the film itself can trap further carriers. A bond is any contact within 0.45 Å of the covalent radii's sum that no third atom bridges at over 80°. Formation energies have the Fermi level at the method's own valence edge, and exchange atoms with fcc Al. They leave out what the glass itself gained, where undoing the defect shows a gain. An atom's spin or share is that in its Voronoi cell.", "charges_tried": ["−1", "−2", "−3"], "site": "6 of 6", "place_angstrom": [10.03, 6.71, 1.65], "bonds_of_the_Al_that_was_there_in_r2scan": "O at 1.79, O at 1.85, N at 1.87, O at 1.96, N at 2.08 Å", "the_host_cells_atoms_by_number_of_bonds_in_r2scan": {"Al": {"4": 30, "5": 16, "6": 2}, "N": {"3": 3, "4": 13}, "O": {"3": 41, "4": 7}}, "structure_before_relaxing_made_from_the_r2scan_host": {"lattice_angstrom": [[10.571, -0.073, -0.04], [-0.075, 10.86, 0.079], [-0.041, 0.079, 10.579]], "positions_angstrom": {"Al1": [8.94, 5.71, 9.36], "Al2": [2.01, 1.91, 4.9], "Al3": [0.2, 10.23, 4.51], "Al4": [6.07, 4.54, 8.64], "Al5": [5.34, 1.67, 9.8], "Al6": [-0.13, 4.74, 6.77], "Al7": [8.74, 5.24, 4.25], "Al8": [7.99, 3.13, 10.71], "Al9": [9.63, 2.26, 4.95], "Al10": [1.57, 8.31, 3.0], "Al11": [0.08, 1.65, 10.36], "Al12": [0.91, 4.6, 4.06], "Al13": [5.03, 9.9, 1.09], "Al14": [8.02, 10.0, 6.24], "Al15": [2.28, 0.01, 1.42], "Al16": [7.71, 8.81, 0.85], "Al17": [6.19, 1.69, 6.81], "Al18": [2.73, 2.69, -0.15], "Al19": [0.58, 1.85, 7.75], "Al20": [6.01, 4.5, 5.49], "Al21": [3.66, 4.23, 3.68], "Al22": [4.29, 7.11, 2.81], "Al23": [0.39, 4.37, 10.06], "Al24": [3.97, 7.96, 8.19], "Al25": [6.89, 2.9, 3.47], "Al26": [0.96, 7.15, 8.51], "Al27": [0.68, 9.63, 7.32], "Al28": [5.46, 6.88, 0.22], "Al29": [6.91, 6.31, 2.73], "Al30": [8.07, 0.53, 8.9], "Al31": [3.58, 2.64, 7.57], "Al32": [5.37, 4.1, 1.15], "Al33": [3.34, 5.34, 9.46], "Al34": [7.77, 6.62, 6.83], "Al35": [6.03, 8.68, 5.1], "Al36": [4.52, 1.37, 3.05], "Al37": [3.59, 10.78, 6.03], "Al38": [0.26, 7.02, 5.55], "Al39": [7.05, 8.45, 8.53], "Al40": [7.52, 11.0, 3.33], "Al41": [3.05, -0.09, 9.0], "Al42": [10.13, 9.89, 1.95], "Al43": [3.09, 5.43, 6.42], "Al44": [9.74, 9.33, 10.04], "Al45": [2.92, 8.38, 5.62], "Al46": [2.58, 8.2, 10.83], "Al47": [1.9, 5.64, 1.59], "N48": [0.14, 8.69, 8.81], "N49": [0.01, 5.43, 8.49], "N50": [9.47, 8.42, 1.13], "N51": [4.31, 8.11, 1.16], "N52": [7.45, 0.49, 7.2], "N53": [2.71, 7.12, 9.28], "N54": [7.9, 9.62, 9.66], "N55": [7.01, 4.77, 4.01], "N56": [1.32, 5.42, 5.65], "N57": [7.09, 8.33, 6.63], "N58": [5.13, 5.26, 10.09], "N59": [9.25, 6.0, 5.9], "N60": [1.43, 7.4, 1.42], "N61": [3.48, 4.44, 7.88], "N62": [2.2, 4.49, 0.18], "N63": [1.21, 10.09, 2.79], "O64": [1.08, 2.79, 9.23], "O65": [9.74, 1.16, 8.77], "O66": [9.87, 5.59, 0.27], "O67": [1.92, 9.99, 5.71], "O68": [6.73, 9.95, 1.81], "O69": [4.72, 3.17, 2.85], "O70": [8.3, 1.82, 3.95], "O71": [3.13, 5.62, 2.83], "O72": [9.85, 9.91, 6.1], "O73": [6.52, 5.28, 7.01], "O74": [3.47, 1.07, 4.45], "O75": [7.2, 1.65, 10.07], "O76": [4.47, 1.2, 6.82], "O77": [6.24, 2.77, 5.45], "O78": [7.74, 4.36, 9.42], "O79": [10.08, 2.88, 6.63], "O80": [7.02, 7.21, 0.99], "O81": [1.45, 0.26, 8.03], "O82": [3.75, 7.12, 6.61], "O83": [4.87, 10.8, 10.08], "O84": [4.46, 9.4, 5.41], "O85": [5.84, 7.48, 3.78], "O86": [4.27, 4.78, 5.21], "O87": [4.53, 2.68, 0.38], "O88": [7.04, 3.47, 1.54], "O89": [7.08, 10.03, 4.72], "O90": [3.51, 9.62, 7.82], "O91": [3.01, 7.87, 3.92], "O92": [5.48, 7.89, 9.13], "O93": [0.49, 5.39, 2.6], "O94": [2.13, 3.34, 3.87], "O95": [10.22, -0.06, 0.38], "O96": [9.8, 2.95, 0.26], "O97": [0.29, 8.17, 4.24], "O98": [2.08, 2.31, 6.61], "O99": [2.36, 9.97, 10.57], "O100": [8.01, 6.91, 8.58], "O101": [8.71, 6.39, 2.9], "O102": [9.22, 10.39, 3.33], "O103": [3.4, 1.7, 9.1], "O104": [0.41, 1.23, 4.7], "O105": [5.68, 2.77, 8.27], "O106": [5.38, 5.71, 2.01], "O107": [9.87, 3.87, 4.27], "O108": [1.27, 7.86, 6.74], "O109": [6.21, 1.24, 3.05], "O110": [3.98, 0.13, 1.93], "O111": [1.74, 1.57, 0.8]}}, "gap_in_hse06_ev": 3.96, "gap_in_r2scan_ev": 3.12, "levels": [{"charges": "−1/−2", "above_valence_edge_in_hse06_ev": 0.76, "below_conduction_edge_in_hse06_ev": 3.2, "above_valence_edge_in_r2scan_ev": -0.08}, {"charges": "−2/−3", "above_valence_edge_in_hse06_ev": 1.89, "below_conduction_edge_in_hse06_ev": 2.08, "above_valence_edge_in_r2scan_ev": 1.34}], "vertical_levels": [{"from_charge": "−2", "to_charge": "−1", "above_valence_edge_in_hse06_ev": 0.32, "below_conduction_edge_in_hse06_ev": 3.64}, {"from_charge": "−2", "to_charge": "−3", "above_valence_edge_in_hse06_ev": 3.08, "below_conduction_edge_in_hse06_ev": 0.89}, {"from_charge": "−3", "to_charge": "−2", "above_valence_edge_in_hse06_ev": 0.8, "below_conduction_edge_in_hse06_ev": 3.16}], "u_by_charge_in_hse06_ev": {"−2": 1.13}, "states_in_hse06": [{"charge": "−1", "unpaired_electrons": 0, "carriers": "on or beside the defect", "lowest_of_the_charges_tried_at_fermi_levels": "below 0.76 eV", "formation_energy_in_r2scan_ev": 8.28, "correction_included_in_hse06_ev": 0.31, "Al_atoms_that_moved_over_1.2_angstrom_and_may_have_moved_the_defect": 1, "new_bonds_between_anions": ["N60–O93 at 1.51 Å"], "other_minima": [{"uncorrected_energy_over_this_in_hse06_ev": 0.93, "unpaired_electrons": 0}], "unpaired_electrons_tried_in_either_method": [0, 2], "starts": {"HSE06": 3, "r²SCAN": 25}, "largest_force_ev_per_angstrom": 0.037, "relaxed_positions_of_atoms_that_moved_over_0.15_angstrom": {"Al2": [2.09, 2.14, 4.8], "Al7": [8.88, 5.3, 4.19], "Al9": [9.84, 2.53, 4.64], "Al10": [1.53, 8.41, 3.22], "Al12": [1.39, 5.05, 3.78], "Al21": [3.91, 4.43, 3.56], "Al22": [4.17, 7.15, 2.96], "Al24": [3.92, 7.89, 8.32], "Al37": [3.59, 10.94, 5.81], "Al45": [2.97, 8.51, 5.84], "Al46": [2.51, 7.95, 11.0], "Al47": [-0.69, 6.85, 1.61], "N56": [1.44, 5.52, 5.65], "N60": [1.28, 7.33, 1.76], "N61": [3.7, 4.46, 7.87], "N62": [2.27, 4.33, 0.15], "O70": [8.42, 1.98, 3.82], "O71": [2.99, 5.82, 3.23], "O72": [9.88, 10.07, 6.12], "O74": [3.48, 1.17, 4.33], "O79": [10.15, 2.96, 6.41], "O80": [6.9, 7.17, 1.09], "O84": [4.52, 9.5, 5.53], "O86": [4.43, 4.78, 5.21], "O90": [3.38, 9.49, 7.92], "O91": [3.02, 8.11, 4.07], "O93": [0.74, 6.09, 2.42], "O94": [2.33, 3.52, 3.79], "O97": [0.23, 8.31, 4.39], "O99": [2.31, 9.77, 10.66], "O104": [0.53, 1.38, 4.53], "O106": [5.23, 5.57, 2.24], "O107": [10.23, 4.15, 3.92], "O111": [1.74, 1.43, 0.67]}}, {"charge": "−2", "unpaired_electrons": 1, "carriers": "on or beside the defect", "lowest_of_the_charges_tried_at_fermi_levels": "above 0.76 eV and below 1.89 eV", "formation_energy_in_r2scan_ev": 8.2, "correction_included_in_hse06_ev": 0.9, "Al_atoms_that_moved_over_1.2_angstrom_and_may_have_moved_the_defect": 2, "atoms_with_most_spin": [{"atom": "N60", "spin": 0.81, "from_where_the_vacancy_was_made_angstrom": 2.2, "bonds": "Al at 1.84, Al at 1.85, Al at 1.86 Å"}], "other_minima": [{"uncorrected_energy_over_this_in_hse06_ev": 0.18, "unpaired_electrons": 1, "carriers": "some trapped elsewhere in the film"}], "unpaired_electrons_tried_in_either_method": [1], "starts": {"HSE06": 3, "r²SCAN": 13}, "largest_force_ev_per_angstrom": 0.031, "relaxed_positions_of_atoms_that_moved_over_0.15_angstrom": {"Al2": [1.98, 2.14, 4.83], "Al3": [0.22, 10.33, 4.63], "Al7": [8.9, 5.57, 4.1], "Al9": [9.7, 2.45, 4.86], "Al10": [1.48, 8.44, 3.19], "Al12": [1.08, 5.01, 3.89], "Al13": [5.16, 9.81, 1.18], "Al16": [7.81, 8.24, 2.05], "Al21": [3.66, 4.46, 3.44], "Al22": [3.95, 7.12, 2.92], "Al27": [0.45, 9.6, 7.55], "Al29": [6.53, 6.23, 3.02], "Al37": [3.55, 10.97, 5.76], "Al41": [2.88, -0.15, 8.93], "Al44": [9.49, 9.27, 10.12], "Al45": [2.89, 8.55, 5.82], "Al47": [-0.24, 6.85, 1.52], "N48": [0.12, 8.61, 9.06], "N52": [7.43, 0.61, 7.1], "N54": [7.94, 9.69, 9.35], "N55": [7.17, 4.77, 3.98], "N56": [1.38, 5.57, 5.71], "N60": [1.45, 7.59, 1.53], "N61": [3.69, 4.48, 7.85], "N62": [2.29, 4.33, 0.14], "O67": [1.94, 10.15, 5.66], "O68": [6.77, 9.72, 2.08], "O69": [4.6, 3.16, 2.74], "O71": [2.6, 5.82, 3.08], "O72": [9.79, 9.97, 6.23], "O74": [3.4, 1.22, 4.3], "O80": [6.85, 6.94, 1.29], "O83": [5.06, 10.73, 10.22], "O84": [4.45, 9.52, 5.49], "O85": [5.48, 7.43, 3.93], "O86": [4.31, 4.85, 5.08], "O90": [3.42, 9.51, 7.91], "O91": [2.9, 8.07, 4.08], "O93": [-0.17, 6.1, 3.12], "O94": [2.12, 3.53, 3.83], "O97": [0.25, 8.42, 4.44], "O101": [8.05, 7.14, 3.44], "O106": [4.95, 5.51, 2.37], "O107": [10.03, 4.03, 4.21], "O108": [1.23, 8.0, 6.87]}}, {"charge": "−3", "unpaired_electrons": 0, "lowest_of_the_charges_tried_at_fermi_levels": "above 1.89 eV", "formation_energy_in_r2scan_ev": 9.54, "correction_included_in_hse06_ev": 1.96, "Al_atoms_that_moved_over_1.2_angstrom_and_may_have_moved_the_defect": 2, "unpaired_electrons_tried_in_either_method": [0], "starts": {"HSE06": 2, "r²SCAN": 10}, "largest_force_ev_per_angstrom": 0.027, "relaxed_positions_of_atoms_that_moved_over_0.15_angstrom": {"Al2": [1.98, 2.09, 4.84], "Al7": [8.9, 5.57, 4.06], "Al9": [9.69, 2.45, 4.84], "Al10": [1.47, 8.47, 3.11], "Al12": [1.09, 4.98, 3.89], "Al13": [5.16, 9.79, 1.17], "Al16": [7.82, 8.21, 2.02], "Al21": [3.68, 4.41, 3.48], "Al22": [3.83, 7.1, 2.83], "Al27": [0.48, 9.6, 7.48], "Al29": [6.48, 6.23, 3.01], "Al37": [3.54, 10.94, 5.83], "Al41": [2.84, -0.13, 8.93], "Al44": [9.5, 9.25, 10.1], "Al45": [2.88, 8.52, 5.77], "Al47": [-0.09, 6.9, 1.5], "N48": [0.11, 8.63, 9.0], "N54": [7.94, 9.68, 9.34], "N55": [7.16, 4.76, 3.96], "N60": [1.55, 7.59, 1.56], "N61": [3.7, 4.48, 7.85], "N62": [2.3, 4.33, 0.13], "N63": [1.15, 10.24, 2.8], "O68": [6.78, 9.7, 2.07], "O71": [2.62, 5.74, 3.18], "O74": [3.41, 1.17, 4.34], "O80": [6.85, 6.91, 1.27], "O83": [5.1, 10.75, 10.23], "O85": [5.42, 7.41, 3.91], "O91": [2.88, 8.08, 4.04], "O93": [-0.16, 6.1, 3.12], "O97": [0.25, 8.42, 4.4], "O101": [8.01, 7.14, 3.45], "O106": [4.93, 5.47, 2.34], "O107": [10.03, 4.01, 4.18], "O108": [1.23, 7.98, 6.82]}}]}